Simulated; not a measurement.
{"formula": "Sr2PdAlO6", "space_group": "I4/m", "property": "plasma frequency and Fermi velocity", "method": {"name": "r²SCAN", "program": "The DFT code and BoltzTraP2 26.3.1", "known_error": "In our tests on 28 metals, its plasma frequencies missed the measured ones by 13% in the median and were mostly too high, most of all in the magnets Fe and FeSn, at 1.7 and 2.6 times the measured."}, "notes": ["BoltzTraP2 interpolated the bands from 242 irreducible k-points. The sums over the Fermi surface are at 300 K, without spin–orbit coupling. The plasma frequency is Drude's, unscreened. All electrons are taken to have one mean free path λ, which isn't calculated. Correlations that make electrons heavier are left out.", "These are the figures of the magnetic order that is given, and can change much with that order.", "The remaining notes are on the crystal's structure and ground state.", "Without a U, r²SCAN can turn an insulating oxide or halide with moments into a metal.", "r²SCAN can give a metal moments that are too large, or that the real one lacks, and can choose the wrong order."], "caution": "The crystal's structure or ground state is in some doubt; see the notes after the results.", "values": {"plasma_frequency_eV": 1.95, "rms_fermi_velocity_1e5_m_per_s": 1.9, "resistivity_times_mean_free_path_1e-16_ohm_m2": 25.8, "lowest_plasma_frequency_eV": 1.85, "highest_plasma_frequency_eV": 2.12, "resistivity_times_mean_free_path_along_best_axis_1e-16_ohm_m2": 21.9, "resistivity_times_mean_free_path_along_worst_axis_1e-16_ohm_m2": 28.4, "spin_polarisation_of_current_percent": -100}, "structure": {"cell": {"a": 5.438, "c": 7.762}, "sites": [["Sr", "4d", 0, 0.5, 0.25], ["Pd", "2a", 0, 0, 0], ["Al", "2b", 0, 0, 0.5], ["O", "4e", 0, 0, 0.2544], ["O", "8h", 0.2311, 0.2797, 0]], "relaxed_in": "r²SCAN", "starting_structure": "a calculated one from the Alexandria database"}, "ground_state": {"method": "r²SCAN", "program": "dft", "energy_above_hull_meV_per_atom": 65, "magnetic_order": "ferromagnetic"}, "notes_on_the_results": {"notes": ["The plasma frequency is 1.85 eV in the ab plane and 2.12 along c, with a root mean square of 1.95.", "The resistivity times λ is 28.4 × 10⁻¹⁶ Ω m² in the ab plane and 21.9 along c, with a harmonic mean of 25.8.", "The mean plasma frequency is 0.08 eV for the majority spin and 1.94 eV for the minority spin, which add in squares. In these sums the two spins have 0.01 and 0.45 states per eV and atom, with root-mean-square velocities of 0.66 and 1.91 × 10⁵ m/s. With one relaxation time, the current's spin polarisation is 100%, in favour of the minority spin.", "The remaining notes are on the crystal's structure and ground state.", "The Pd ions lie on a symmetry axis and, by a rough count from the net moment, may have their d level partly filled. Uniform strains that split it led to no clearly lower state, but no run started from a Jahn–Teller distortion that alternates from ion to ion. So r²SCAN could have missed a gap that needs such a distortion, or an order of the orbitals or charges."]}, "run_times": {"this_property": ["r²SCAN single point with band energies, 3 runs (10 atoms, 1,024 k-points, spin-polarised): from 23 s (bands at 87 k-points) to 39 s (bands at 320 k-points) on 16 vCPUs (Intel Xeon), summing to 91 s.", "BoltzTraP2, band interpolation and Boltzmann transport, 2 runs (10 atoms, 8 bands): 5 s (87 irreducible k-points) and 5 s (242 irreducible k-points) on 4 vCPUs (AMD EPYC).", "Together these used 25 vCPU-minutes."]}}